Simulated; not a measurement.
{"formula": "La2CoCu3", "space_group": "Pmm2", "property": "plasma frequency and Fermi velocity", "method": {"name": "r²SCAN", "program": "The DFT code and BoltzTraP2 26.3.1", "known_error": "In our tests on 28 metals, its plasma frequencies missed the measured ones by 13% in the median and were mostly too high, most of all in the magnets Fe and FeSn, at 1.7 and 2.6 times the measured."}, "notes": ["BoltzTraP2 interpolated the bands from 1040 irreducible k-points. The sums over the Fermi surface are at 300 K, without spin–orbit coupling. The plasma frequency is Drude's, unscreened. All electrons are taken to have one mean free path λ, which isn't calculated. Correlations that make electrons heavier are left out.", "These are the figures of the magnetic order that is given, and can change much with that order.", "The remaining notes are on the crystal's structure and ground state.", "r²SCAN puts the magnetic metals Cr, Fe and Co too low in energy beside many of their compounds, so one that has been made can seem unstable, most of all where that element is among its competing phases.", "r²SCAN can give a metal moments that are too large, or that the real one lacks, and can choose the wrong order."], "values": {"plasma_frequency_eV": 2.91, "rms_fermi_velocity_1e5_m_per_s": 3.2, "resistivity_times_mean_free_path_1e-16_ohm_m2": 20.5, "lowest_plasma_frequency_eV": 2.4, "highest_plasma_frequency_eV": 3.48, "resistivity_times_mean_free_path_along_best_axis_1e-16_ohm_m2": 15.7, "resistivity_times_mean_free_path_along_worst_axis_1e-16_ohm_m2": 27.4}, "structure": {"cell": {"a": 3.908, "b": 4.368, "c": 7.199}, "sites": [["La", "1a", 0, 0, 0], ["La", "1b", 0, 0.5, 0.4825], ["Co", "1c", 0.5, 0, 0.3167], ["Cu", "1c", 0.5, 0, 0.6545], ["Cu", "1d", 0.5, 0.5, 0.1589], ["Cu", "1d", 0.5, 0.5, 0.8186]], "relaxed_in": "r²SCAN", "starting_structure": "a calculated one from the Alexandria database"}, "ground_state": {"method": "r²SCAN", "program": "dft", "energy_above_hull_meV_per_atom": 76, "magnetic_order": "antiferromagnetic"}, "notes_on_the_results": {"notes": ["The plasma frequency is 3.48 eV along b, 2.73 along a and 2.40 along c, with a root mean square of 2.91. On their own k-mesh, these sums have 0.65 states per eV and atom at the Fermi level.", "The resistivity times λ is 15.7 × 10⁻¹⁶ Ω m² along b, 21.5 along a and 27.4 along c, with a harmonic mean of 20.5."]}, "run_times": {"this_property": ["r²SCAN single point with band energies, 9 runs (12 atoms, 360 k-points, spin-polarised): from 52 s (bands at 70 k-points) to 3.8 min (bands at 399 k-points) on 16 vCPUs (AMD EPYC), summing to 18 min.", "BoltzTraP2, band interpolation and Boltzmann transport, 4 runs (12 atoms, 18 bands): from 4 s (399 irreducible k-points) to 12 s (1,040 irreducible k-points) on 4 vCPUs (AMD EPYC), summing to 27 s.", "Together these used 4.7 vCPU-hours."]}}